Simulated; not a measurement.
{"material": "monolayer ZrSe₂ on CoSi₂(110)", "family": "contacts to monolayer semiconductors", "design": {"channel": "ZrSe2", "contact": "CoSi2", "face": "(110)"}, "system": "monolayer ZrSe₂ on CoSi₂(110)", "channel": "ZrSe₂", "contact": "CoSi₂", "contact_structure": "fluorite", "contact_face": "(110)", "method": "One unstrained sheet on a slab of the contact, relaxed in r²SCAN+rVV10 by our DFT code, with 0.1 eV of Gaussian smearing, from a structure that the learned potential PET-MAD had chosen and relaxed. The free sheet's HSE06 band edges, with spin–orbit shifts from r²SCAN in VASP, are placed by the electrostatic potential at the sheet's innermost atoms. The values are the cells' weighted mean.", "check_against_measurements": {"summary": "Against published spectra of 18 monolayers on clean conductors (such as those of Bruix et al.), hole barriers were 0.20 eV off (root mean square, and 0.64 at worst), and the change from one channel to another 0.13 eV off, while three monolayer transistors' electron barriers (Xing et al. and Liu et al.) were 0.16 to 0.63 eV under the calculated ones. The change from one contact to another is much less sure: in those spectra it was 0.23 eV off, no better than predicting no change (0.20), and in devices, mostly of thicker flakes that were calculated as one sheet, it was 0.34 eV off against 0.42, a gain that rests on one laboratory's series, with only 5 of 14 large calculated changes measured at half their size or more. One more measured contact gave no result, as its relaxation didn't settle. A later comparison, with one spectrum each of MoSSe, WSSe, PtTe₂, phosphorene, arsenene and PbI₂ (such as that of Sakano et al.), was worse: their hole barriers were 0.38 eV off (0.73 for phosphorene), and a change of channel 0.41 eV, against 0.73 for predicting none. Beyond those, only the dichalcogenides of Mo and W, PtSe₂, InSe and GaSe were compared. The other properties, the metallic compounds and most of the other contacts weren't.", "properties": {"electron barrier": {"bar": "missed, with an error of 0.23 eV in a change of contact in spectra, against 0.20 for predicting no change, though it met the bar in devices and, over all the spectra, for a change of channel", "least_change_taken_as_resolved": "0.45 eV"}, "hole barrier": {"bar": "missed, with an error of 0.23 eV in a change of contact in spectra, against 0.20 for predicting no change, though it met the bar in devices and, over all the spectra, for a change of channel", "least_change_taken_as_resolved": "0.45 eV"}}, "failed": {"a barrier's change between two contacts, against spectra": "an error in a change of 0.23 eV, against a bar of 0.40 and 0.20 for predicting no change, though it beat that against devices"}}, "limits": "This is an ideal, clean and static contact to an undoped sheet, unlike a metal that is evaporated straight onto one. The free sheet's edges are moved rigidly, which leaves out the contact's screening of the gap and the mixing of their states. Barriers read from transistors can be far lower. Only pure Fe, Co and Ni have spin, and no charge density wave is looked for, though a contact's free top layer can relax into one. The sheet can shift one thin slab's work function by up to about 0.3 eV.", "caution": "Some of these results are doubtful; see the notes after them.", "definitions": "The electron barrier is the sheet's conduction edge less the Fermi level, and the hole barrier the Fermi level less its valence edge. The spacing is between the two facing planes of atoms. The work of separation parts the two without letting either relax.", "free_sheet": {"structure": "1T", "lattice_A": [3.792, 3.792], "ionisation_energy_eV": 6.015, "electron_affinity_eV": 4.972}, "values": {"electron_barrier_eV": 0.345, "hole_barrier_eV": 0.698, "work_function_of_slab_underside_eV": 5.053, "vacuum_level_change_on_adding_sheet_eV": -0.038, "rigid_work_of_separation_J_per_m2": 0.782, "spacing_between_outer_planes_A": 2.432}, "cells": [{"contact_thickness": "5 planes", "contact_strains": [0.0106, -0.0098], "area_A2": 99.64, "weight": 0.5, "values": {"electron_barrier_eV": 0.347, "hole_barrier_eV": 0.696, "work_function_of_slab_underside_eV": 5.067, "vacuum_level_change_on_adding_sheet_eV": -0.049, "rigid_work_of_separation_J_per_m2": 0.786, "spacing_between_outer_planes_A": 2.423}, "largest_force_eV_per_A": 0.02, "structure_from_learned_potential": {"cell_A": [[3.792, 0.0, 0.0], [0.0, 26.274, 0.0], [0.0, 0.0, 27.284]], "symbols": ["Zr", "Se", "Se", "Zr", "Se", "Se", "Zr", "Se", "Se", "Zr", "Se", "Se", "Zr", "Se", "Se", "Zr", "Se", "Se", "Zr", "Se", "Se", "Zr", "Se", "Se", "Si", "Si", "Si", "Si", "Si", "Co", "Co", "Co", "Co", "Co", "Si", "Si", "Si", "Si", "Si", "Si", "Si", "Si", "Si", "Si", "Co", "Co", "Co", "Co", "Co", "Si", "Si", "Si", "Si", "Si", "Si", "Si", "Si", "Si", "Si", "Co", "Co", "Co", "Co", "Co", "Si", "Si", "Si", "Si", "Si", "Si", "Si", "Si", "Si", "Si", "Co", "Co", "Co", "Co", "Co", "Si", "Si", "Si", "Si", "Si", "Si", "Si", "Si", "Si", "Si", "Co", "Co", "Co", "Co", "Co", "Si", "Si", "Si", "Si", "Si"], "positions_A": [[3.045, 19.248, 18.626], [2.719, 21.553, 20.004], [4.954, 20.318, 16.945], [4.599, 22.62, 18.45], [4.387, 24.735, 20.068], [6.335, 23.823, 16.806], [2.452, 25.913, 18.574], [2.37, 28.01, 20.239], [4.311, 27.064, 17.004], [4.241, 29.138, 18.723], [4.307, 31.301, 20.284], [6.114, 30.225, 17.059], [2.41, 32.39, 18.717], [2.592, 34.612, 20.195], [4.329, 33.372, 17.046], [4.483, 35.587, 18.58], [4.817, 37.866, 20.012], [6.408, 36.629, 16.874], [2.944, 38.924, 18.474], [3.053, 41.06, 20.112], [4.978, 40.151, 16.908], [4.968, 42.287, 18.648], [4.927, 44.465, 20.208], [6.874, 43.352, 17.028], [-0.092, 20.964, 14.4], [-0.082, 15.702, 14.42], [0.066, 10.457, 14.394], [0.059, 5.192, 14.404], [0.052, -0.063, 14.46], [1.959, 9.251, 14.573], [1.96, 3.934, 14.634], [1.961, 24.901, 14.569], [1.799, 19.731, 14.597], [1.805, 14.421, 14.584], [-0.084, 13.188, 14.395], [0.047, 7.936, 14.483], [0.056, 2.685, 14.41], [0.065, 23.696, 14.389], [-0.077, 18.446, 14.436], [1.896, 23.646, 12.654], [1.896, 18.392, 12.654], [1.896, 13.137, 12.654], [1.896, 7.882, 12.654], [1.896, 2.627, 12.654], [0.0, 11.823, 12.666], [0.0, 6.568, 12.666], [0.0, 1.314, 12.666], [0.0, 22.333, 12.666], [0.0, 17.078, 12.666], [1.896, 15.764, 12.654], [1.896, 10.51, 12.654], [1.896, 5.255, 12.654], [1.896, 0.0, 12.654], [1.896, 21.019, 12.654], [0.0, 0.0, 10.764], [0.0, 21.019, 10.764], [0.0, 15.764, 10.764], [0.0, 10.51, 10.764], [0.0, 5.255, 10.764], [1.896, 14.451, 10.758], [1.896, 9.196, 10.758], [1.896, 3.941, 10.758], [1.896, 24.96, 10.758], [1.896, 19.705, 10.758], [0.0, 18.392, 10.764], [0.0, 13.137, 10.764], [0.0, 7.882, 10.764], [0.0, 2.627, 10.764], [0.0, 23.646, 10.764], [1.896, 2.627, 8.848], [1.896, 23.646, 8.848], [1.896, 18.392, 8.848], [1.896, 13.137, 8.848], [1.896, 7.882, 8.848], [0.0, 17.078, 8.909], [0.0, 11.823, 8.909], [0.0, 6.568, 8.909], [0.0, 1.314, 8.909], [0.0, 22.333, 8.909], [1.896, 21.019, 8.848], [1.896, 15.764, 8.848], [1.896, 10.51, 8.848], [1.896, 5.255, 8.848], [1.896, 0.0, 8.848], [0.0, 5.255, 7.046], [0.0, 0.0, 7.046], [0.0, 21.019, 7.046], [0.0, 15.764, 7.046], [0.0, 10.51, 7.046], [1.896, 19.705, 7.0], [1.896, 14.451, 7.0], [1.896, 9.196, 7.0], [1.896, 3.941, 7.0], [1.896, 24.96, 7.0], [0.0, 23.646, 7.046], [0.0, 18.392, 7.046], [0.0, 13.137, 7.046], [0.0, 7.882, 7.046], [0.0, 2.627, 7.046]]}, "structure_after_dft": {"cell_A": [[3.792, 0.0, 0.0], [0.0, 26.274, 0.0], [0.0, 0.0, 27.284]], "symbols": ["Zr", "Se", "Se", "Zr", "Se", "Se", "Zr", "Se", "Se", "Zr", "Se", "Se", "Zr", "Se", "Se", "Zr", "Se", "Se", "Zr", "Se", "Se", "Zr", "Se", "Se", "Si", "Si", "Si", "Si", "Si", "Co", "Co", "Co", "Co", "Co", "Si", "Si", "Si", "Si", "Si", "Si", "Si", "Si", "Si", "Si", "Co", "Co", "Co", "Co", "Co", "Si", "Si", "Si", "Si", "Si", "Si", "Si", "Si", "Si", "Si", "Co", "Co", "Co", "Co", "Co", "Si", "Si", "Si", "Si", "Si", "Si", "Si", "Si", "Si", "Si", "Co", "Co", "Co", "Co", "Co", "Si", "Si", "Si", "Si", "Si", "Si", "Si", "Si", "Si", "Si", "Co", "Co", "Co", "Co", "Co", "Si", "Si", "Si", "Si", "Si"], "positions_A": [[3.163, 19.273, 18.673], [2.702, 21.55, 19.959], [5.02, 20.194, 16.947], [4.587, 22.559, 18.339], [4.351, 24.715, 19.929], [6.369, 23.68, 16.688], [2.442, 25.784, 18.384], [2.302, 27.904, 20.081], [4.284, 27.067, 16.868], [4.161, 29.133, 18.676], [4.277, 31.267, 20.209], [6.068, 30.207, 17.03], [2.358, 32.416, 18.658], [2.591, 34.58, 20.191], [4.302, 33.407, 17.009], [4.438, 35.592, 18.612], [4.892, 37.859, 19.97], [6.402, 36.576, 16.84], [3.018, 38.859, 18.384], [3.131, 41.017, 20.03], [4.999, 40.109, 16.867], [5.037, 42.253, 18.606], [5.007, 44.391, 20.191], [6.931, 43.363, 17.008], [-0.075, 20.981, 14.417], [-0.059, 15.697, 14.434], [0.059, 10.448, 14.407], [0.039, 5.209, 14.413], [0.039, -0.082, 14.456], [1.951, 9.25, 14.569], [1.94, 3.943, 14.639], [1.937, 24.896, 14.562], [1.818, 19.74, 14.612], [1.837, 14.419, 14.584], [-0.058, 13.185, 14.402], [0.04, 7.933, 14.499], [0.039, 2.693, 14.403], [0.057, 23.676, 14.413], [-0.068, 18.455, 14.451], [1.896, 23.646, 12.659], [1.896, 18.392, 12.659], [1.896, 13.137, 12.659], [1.896, 7.882, 12.659], [1.896, 2.627, 12.659], [0.0, 11.823, 12.682], [0.0, 6.568, 12.682], [0.0, 1.314, 12.682], [0.0, 22.333, 12.682], [0.0, 17.078, 12.682], [1.896, 15.764, 12.659], [1.896, 10.51, 12.659], [1.896, 5.255, 12.659], [1.896, 0.0, 12.659], [1.896, 21.019, 12.659], [0.0, 0.0, 10.786], [0.0, 21.019, 10.786], [0.0, 15.764, 10.786], [0.0, 10.51, 10.786], [0.0, 5.255, 10.786], [1.896, 14.451, 10.781], [1.896, 9.196, 10.781], [1.896, 3.941, 10.781], [1.896, 24.96, 10.781], [1.896, 19.705, 10.781], [0.0, 18.392, 10.786], [0.0, 13.137, 10.786], [0.0, 7.882, 10.786], [0.0, 2.627, 10.786], [0.0, 23.646, 10.786], [1.896, 2.627, 8.884], [1.896, 23.646, 8.884], [1.896, 18.392, 8.884], [1.896, 13.137, 8.884], [1.896, 7.882, 8.884], [0.0, 17.078, 8.926], [0.0, 11.823, 8.926], [0.0, 6.568, 8.926], [0.0, 1.314, 8.926], [0.0, 22.333, 8.926], [1.896, 21.019, 8.884], [1.896, 15.764, 8.884], [1.896, 10.51, 8.884], [1.896, 5.255, 8.884], [1.896, 0.0, 8.884], [0.0, 5.255, 7.075], [0.0, 0.0, 7.075], [0.0, 21.019, 7.075], [0.0, 15.764, 7.075], [0.0, 10.51, 7.075], [1.896, 19.705, 7.011], [1.896, 14.451, 7.011], [1.896, 9.196, 7.011], [1.896, 3.941, 7.011], [1.896, 24.96, 7.011], [0.0, 23.646, 7.075], [0.0, 18.392, 7.075], [0.0, 13.137, 7.075], [0.0, 7.882, 7.075], [0.0, 2.627, 7.075]]}}, {"contact_thickness": "6 planes", "contact_strains": [0.0106, -0.0098], "area_A2": 99.64, "weight": 0.5, "values": {"electron_barrier_eV": 0.343, "hole_barrier_eV": 0.699, "work_function_of_slab_underside_eV": 5.04, "vacuum_level_change_on_adding_sheet_eV": -0.027, "rigid_work_of_separation_J_per_m2": 0.779, "spacing_between_outer_planes_A": 2.441}, "largest_force_eV_per_A": 0.021, "structure_from_learned_potential": {"cell_A": [[3.792, 0.0, 0.0], [0.0, 26.274, 0.0], [0.0, 0.0, 29.199]], "symbols": ["Zr", "Se", "Se", "Zr", "Se", "Se", "Zr", "Se", "Se", "Zr", "Se", "Se", "Zr", "Se", "Se", "Zr", "Se", "Se", "Zr", "Se", "Se", "Zr", "Se", "Se", "Si", "Si", "Si", "Si", "Si", "Co", "Co", "Co", "Co", "Co", "Si", "Si", "Si", "Si", "Si", "Si", "Si", "Si", "Si", "Si", "Co", "Co", "Co", "Co", "Co", "Si", "Si", "Si", "Si", "Si", "Si", "Si", "Si", "Si", "Si", "Co", "Co", "Co", "Co", "Co", "Si", "Si", "Si", "Si", "Si", "Si", "Si", "Si", "Si", "Si", "Co", "Co", "Co", "Co", "Co", "Si", "Si", "Si", "Si", "Si", "Si", "Si", "Si", "Si", "Si", "Co", "Co", "Co", "Co", "Co", "Si", "Si", "Si", "Si", "Si", "Co", "Co", "Co", "Co", "Co", "Si", "Si", "Si", "Si", "Si", "Si", "Si", "Si", "Si", "Si"], "positions_A": [[3.04, 24.501, 20.524], [2.701, 26.809, 21.904], [4.946, 25.577, 18.85], [4.577, 27.884, 20.355], [4.374, 29.993, 21.977], [6.316, 29.089, 18.718], [2.438, 31.177, 20.483], [2.364, 33.271, 22.149], [4.302, 32.324, 18.916], [4.235, 34.397, 20.631], [4.306, 36.554, 22.199], [6.115, 35.482, 18.967], [2.41, 37.644, 20.632], [2.58, 39.862, 22.116], [4.331, 38.626, 18.967], [4.474, 40.836, 20.499], [4.812, 43.122, 21.924], [6.397, 41.875, 18.795], [2.94, 44.178, 20.383], [3.05, 46.315, 22.022], [4.976, 45.408, 18.819], [4.967, 47.543, 20.557], [4.922, 49.725, 22.11], [6.87, 48.603, 18.937], [-0.077, 20.956, 16.31], [0.067, 15.74, 16.299], [0.056, 10.456, 16.298], [0.048, 5.187, 16.346], [-0.09, -0.03, 16.306], [1.958, 9.19, 16.539], [1.959, 3.875, 16.479], [1.8, 24.989, 16.503], [1.806, 19.671, 16.491], [1.96, 14.513, 16.484], [0.045, 13.196, 16.367], [0.053, 7.933, 16.302], [0.062, 2.649, 16.294], [-0.072, 23.702, 16.324], [-0.081, 18.417, 16.301], [1.896, 23.646, 14.563], [1.896, 18.392, 14.563], [1.896, 13.137, 14.563], [1.896, 7.882, 14.563], [1.896, 2.627, 14.563], [0.0, 11.823, 14.538], [0.0, 6.568, 14.538], [0.0, 1.314, 14.538], [0.0, 22.333, 14.538], [0.0, 17.078, 14.538], [1.896, 15.764, 14.563], [1.896, 10.51, 14.563], [1.896, 5.255, 14.563], [1.896, 0.0, 14.563], [1.896, 21.019, 14.563], [0.0, 0.0, 12.629], [0.0, 21.019, 12.629], [0.0, 15.764, 12.629], [0.0, 10.51, 12.629], [0.0, 5.255, 12.629], [1.896, 14.451, 12.689], [1.896, 9.196, 12.689], [1.896, 3.941, 12.689], [1.896, 24.96, 12.689], [1.896, 19.705, 12.689], [0.0, 18.392, 12.629], [0.0, 13.137, 12.629], [0.0, 7.882, 12.629], [0.0, 2.627, 12.629], [0.0, 23.646, 12.629], [1.896, 2.627, 10.794], [1.896, 23.646, 10.794], [1.896, 18.392, 10.794], [1.896, 13.137, 10.794], [1.896, 7.882, 10.794], [0.0, 17.078, 10.735], [0.0, 11.823, 10.735], [0.0, 6.568, 10.735], [0.0, 1.314, 10.735], [0.0, 22.333, 10.735], [1.896, 21.019, 10.794], [1.896, 15.764, 10.794], [1.896, 10.51, 10.794], [1.896, 5.255, 10.794], [1.896, 0.0, 10.794], [0.0, 5.255, 8.846], [0.0, 0.0, 8.846], [0.0, 21.019, 8.846], [0.0, 15.764, 8.846], [0.0, 10.51, 8.846], [1.896, 19.705, 8.923], [1.896, 14.451, 8.923], [1.896, 9.196, 8.923], [1.896, 3.941, 8.923], [1.896, 24.96, 8.923], [0.0, 23.646, 8.846], [0.0, 18.392, 8.846], [0.0, 13.137, 8.846], [0.0, 7.882, 8.846], [0.0, 2.627, 8.846], [0.0, 22.333, 7.0], [0.0, 17.078, 7.0], [0.0, 11.823, 7.0], [0.0, 6.568, 7.0], [0.0, 1.314, 7.0], [1.896, 0.0, 7.056], [1.896, 21.019, 7.056], [1.896, 15.764, 7.056], [1.896, 10.51, 7.056], [1.896, 5.255, 7.056], [1.896, 7.882, 7.056], [1.896, 2.627, 7.056], [1.896, 23.646, 7.056], [1.896, 18.392, 7.056], [1.896, 13.137, 7.056]]}, "structure_after_dft": {"cell_A": [[3.792, 0.0, 0.0], [0.0, 26.274, 0.0], [0.0, 0.0, 29.199]], "symbols": ["Zr", "Se", "Se", "Zr", "Se", "Se", "Zr", "Se", "Se", "Zr", "Se", "Se", "Zr", "Se", "Se", "Zr", "Se", "Se", "Zr", "Se", "Se", "Zr", "Se", "Se", "Si", "Si", "Si", "Si", "Si", "Co", "Co", "Co", "Co", "Co", "Si", "Si", "Si", "Si", "Si", "Si", "Si", "Si", "Si", "Si", "Co", "Co", "Co", "Co", "Co", "Si", "Si", "Si", "Si", "Si", "Si", "Si", "Si", "Si", "Si", "Co", "Co", "Co", "Co", "Co", "Si", "Si", "Si", "Si", "Si", "Si", "Si", "Si", "Si", "Si", "Co", "Co", "Co", "Co", "Co", "Si", "Si", "Si", "Si", "Si", "Si", "Si", "Si", "Si", "Si", "Co", "Co", "Co", "Co", "Co", "Si", "Si", "Si", "Si", "Si", "Co", "Co", "Co", "Co", "Co", "Si", "Si", "Si", "Si", "Si", "Si", "Si", "Si", "Si", "Si"], "positions_A": [[3.163, 24.535, 20.581], [2.693, 26.817, 21.864], [5.019, 25.453, 18.851], [4.586, 27.816, 20.241], [4.343, 29.979, 21.83], [6.358, 28.949, 18.592], [2.433, 31.05, 20.293], [2.3, 33.171, 21.983], [4.274, 32.333, 18.773], [4.158, 34.399, 20.578], [4.279, 36.528, 22.115], [6.068, 35.471, 18.929], [2.358, 37.685, 20.563], [2.597, 39.849, 22.088], [4.303, 38.664, 18.918], [4.444, 40.857, 20.504], [4.9, 43.118, 21.87], [6.411, 41.849, 18.734], [3.022, 44.125, 20.29], [3.134, 46.269, 21.958], [5.01, 45.397, 18.784], [5.041, 47.527, 20.552], [5.003, 49.672, 22.118], [6.928, 48.614, 18.949], [-0.056, 20.959, 16.327], [0.054, 15.703, 16.292], [0.039, 10.468, 16.302], [0.036, 5.171, 16.345], [-0.07, -0.033, 16.307], [1.94, 9.202, 16.538], [1.936, 3.877, 16.462], [1.821, 24.997, 16.512], [1.839, 19.674, 16.489], [1.945, 14.504, 16.466], [0.032, 13.191, 16.382], [0.038, 7.95, 16.29], [0.054, 2.651, 16.299], [-0.063, 23.712, 16.335], [-0.053, 18.442, 16.284], [1.896, 23.646, 14.56], [1.896, 18.392, 14.56], [1.896, 13.137, 14.56], [1.896, 7.882, 14.56], [1.896, 2.627, 14.56], [0.0, 11.823, 14.559], [0.0, 6.568, 14.559], [0.0, 1.314, 14.559], [0.0, 22.333, 14.559], [0.0, 17.078, 14.559], [1.896, 15.764, 14.56], [1.896, 10.51, 14.56], [1.896, 5.255, 14.56], [1.896, 0.0, 14.56], [1.896, 21.019, 14.56], [0.0, 0.0, 12.656], [0.0, 21.019, 12.656], [0.0, 15.764, 12.656], [0.0, 10.51, 12.656], [0.0, 5.255, 12.656], [1.896, 14.451, 12.69], [1.896, 9.196, 12.69], [1.896, 3.941, 12.69], [1.896, 24.96, 12.69], [1.896, 19.705, 12.69], [0.0, 18.392, 12.656], [0.0, 13.137, 12.656], [0.0, 7.882, 12.656], [0.0, 2.627, 12.656], [0.0, 23.646, 12.656], [1.896, 2.627, 10.806], [1.896, 23.646, 10.806], [1.896, 18.392, 10.806], [1.896, 13.137, 10.806], [1.896, 7.882, 10.806], [0.0, 17.078, 10.775], [0.0, 11.823, 10.775], [0.0, 6.568, 10.775], [0.0, 1.314, 10.775], [0.0, 22.333, 10.775], [1.896, 21.019, 10.806], [1.896, 15.764, 10.806], [1.896, 10.51, 10.806], [1.896, 5.255, 10.806], [1.896, 0.0, 10.806], [0.0, 5.255, 8.884], [0.0, 0.0, 8.884], [0.0, 21.019, 8.884], [0.0, 15.764, 8.884], [0.0, 10.51, 8.884], [1.896, 19.705, 8.934], [1.896, 14.451, 8.934], [1.896, 9.196, 8.934], [1.896, 3.941, 8.934], [1.896, 24.96, 8.934], [0.0, 23.646, 8.884], [0.0, 18.392, 8.884], [0.0, 13.137, 8.884], [0.0, 7.882, 8.884], [0.0, 2.627, 8.884], [0.0, 22.333, 7.016], [0.0, 17.078, 7.016], [0.0, 11.823, 7.016], [0.0, 6.568, 7.016], [0.0, 1.314, 7.016], [1.896, 0.0, 7.083], [1.896, 21.019, 7.083], [1.896, 15.764, 7.083], [1.896, 10.51, 7.083], [1.896, 5.255, 7.083], [1.896, 7.882, 7.083], [1.896, 2.627, 7.083], [1.896, 23.646, 7.083], [1.896, 18.392, 7.083], [1.896, 13.137, 7.083]]}}], "notes_on_the_results": {"known_limit": "For monolayer ZrSe₂ on CoSi₂(110), the barriers depend on where in the sheet its HSE06 edges are lined up. If r²SCAN+rVV10's potential is read at the face that is away from the contact, in place of the innermost atoms, the electron barrier is about 0.30 eV lower, and the hole barrier as much higher, which is 29% of the sheet's gap. Which reading is the better is untested here, so that is an uncertainty, and not a correction. Both come from the same runs of our DFT code, and differ because the contact doesn't shift the potential evenly through the sheet.", "notes": ["some of the sheet's atoms lie about a bond's length from the contact's, so mixed states may lie in its gap"]}, "run_times": ["starting structure from the learned potential PET-MAD, 2 runs (99 to 114 atoms): 85 to 103 s each on 16 vCPUs (AMD EPYC).", "r²SCAN+rVV10 relaxation in our DFT code, 2 runs (99 to 114 atoms): 316 to 426 s each on 60 vCPUs (AMD EPYC).", "r²SCAN+rVV10 single point in our DFT code, 2 runs (99 to 114 atoms): 137 to 304 s each on 60 vCPUs (AMD EPYC, Intel Xeon).", "r²SCAN+rVV10 single points on the whole and its two parts in our DFT code, 2 runs (99 to 114 atoms): 288 to 311 s each on 60 vCPUs (Intel Xeon)."]}